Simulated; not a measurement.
{"formula": "NbO2", "space_group": "I4_1/a", "property": "electric field gradients and quadrupole couplings", "method": {"name": "r²SCAN", "program": "dft", "known_error": "In our tests on 74 crystals, 83 quadrupole couplings of various elements lay typically 10% from the measured ones, and within 25% four times in five, though small ones can be far off."}, "notes": ["The gradients are for atoms at rest. Vzz is the tensor's principal value of largest size. A coupling is the size of eQVzz/h, for the isotope's tabulated quadrupole moment Q (Stone, IAEA, INDC(NDS)-0833, 2021). A site's number counts its element's sites in the structure's order."], "caution": "Some of these results are doubtful; see the notes after them.", "structure": {"origin_choice": 2, "cell": {"a": 13.728, "c": 5.99}, "sites": [["Nb", "16f", 0.1139, 0.1244, 0.4736], ["Nb", "16f", 0.1251, 0.3845, 0.2206], ["O", "16f", 0.0127, 0.3742, 0.9897], ["O", "16f", 0.0259, 0.3757, 0.5032], ["O", "16f", 0.1251, 0.0129, 0.2572], ["O", "16f", 0.125, 0.0238, 0.7486]], "relaxed_in": "r²SCAN", "starting_structure": "a measured one from the Crystallography Open Database"}, "values": {"sites": {"Nb1": {"Vzz_1e21_V_per_m2": 4.62, "asymmetry": 0.25, "Vzz_axis": "at 36° to its shortest bond (to O)", "isotope": "93Nb", "quadrupole_coupling_size_MHz": 35.8, "highest_NQR_line_MHz": 5.93}, "Nb2": {"Vzz_1e21_V_per_m2": -4.23, "asymmetry": 0.35, "Vzz_axis": "at 42° to its shortest bond (to O)", "isotope": "93Nb", "quadrupole_coupling_size_MHz": 32.7, "highest_NQR_line_MHz": 5.4}, "O1": {"Vzz_1e21_V_per_m2": -1.5, "asymmetry": 0.97, "isotope": "17O", "quadrupole_coupling_size_MHz": 0.928, "highest_NQR_line_MHz": 0.246}, "O2": {"Vzz_1e21_V_per_m2": 2.22, "asymmetry": 0.96, "isotope": "17O", "quadrupole_coupling_size_MHz": 1.37, "highest_NQR_line_MHz": 0.365}, "O3": {"Vzz_1e21_V_per_m2": -1.55, "asymmetry": 0.79, "isotope": "17O", "quadrupole_coupling_size_MHz": 0.96, "highest_NQR_line_MHz": 0.263}, "O4": {"Vzz_1e21_V_per_m2": 2.21, "asymmetry": 0.72, "isotope": "17O", "quadrupole_coupling_size_MHz": 1.37, "highest_NQR_line_MHz": 0.378}}}, "ground_state": {"method": "r²SCAN", "program": "dft", "energy_above_hull_meV_per_atom": 0, "magnetic_order": "none"}, "notes_on_the_results": {"notes": ["By Löwdin's projections, Nb1's d orbitals hold 3.24 electrons, and dxy + dx²−y² − (dxz + dyz)/2 − dz² is +0.38, with z along the axis of Vzz; Nb2's d orbitals hold 3.28 electrons, and dxy + dx²−y² − (dxz + dyz)/2 − dz² is −0.03, with z along the axis of Vzz. These counts move charge from anions to cations, so they compare only between sites with like neighbours, and to about 0.03 electron. A positive imbalance makes Vzz more positive, but uneven p orbitals, which aren't counted, often outweigh it.", "Where the asymmetry is near 1, Vzz's sign and axis say little.", "The remaining notes are on the crystal's structure and ground state.", "At its size, the gap in r²SCAN is typically 20 to 40% too narrow, by our tests, and can be under half the real one."]}, "run_times": {"this_property": ["r²SCAN single point with electric field gradients (48 atoms, 81 k-points): 18 s on 16 vCPUs (AMD EPYC).", "r²SCAN single point (48 atoms, 81 k-points): 18 s on 16 vCPUs (AMD EPYC).", "Together these used 9.6 vCPU-minutes."]}}